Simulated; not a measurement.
{"formula": "Ni6GeTe2", "space_group": "I4mm", "property": "magnetic ground state among collinear orders", "method": {"name": "r²SCAN", "program": "dft", "known_error": "On metals of V to Ni other than oxides and halides in our tests, it told rightly whether a magnet has a net moment or is an antiferromagnet in 82 of 96, made strong magnets' net moments 14% too large on average, and gave moments to 13 of 22 that have no magnetic order. Its competing phases and elements may have used any of our builds. Put on one zero, their energies agreed within 0.13 meV per atom in nine of ten, but about one magnetic run in fifty ended in another state."}, "notes": ["The moments are spins alone, and a site's is that within a sphere whose radius is about 0.4 of its atom's shortest bond.", "A label such as Ni1 counts that element's sites, in the structure's order.", "The values with spin–orbit coupling rest on a further run, with no atom moved and the spins started along c. All the others leave it out.", "The polarisation is averaged over about 0.1 eV.", "Moments that are too large can reverse the polarisation's sign, as they do in iron.", "In our tests r²SCAN made most magnetic metals' net moments too large, a few by over half. A weak moment can be several times too large, and even a large one may not be real."], "caution": "Some of these results are doubtful; see the notes after them.", "structure": {"cell": {"a": 3.721, "c": 18.705}, "sites": [["Ni", "2a", 0, 0, 0], ["Ni", "2a", 0, 0, 0.3087], ["Ni", "4b", 0, 0.5, 0.0867], ["Ni", "4b", 0, 0.5, 0.4125], ["Ge", "2a", 0, 0, 0.4987], ["Te", "2a", 0, 0, 0.1742], ["Te", "2a", 0, 0, 0.8184]], "relaxed_in": "r²SCAN", "starting_structure": "a calculated one, made by putting other elements into a structure from the Materials Project or the Crystallography Open Database and relaxing it with the learned potential PET-OMat"}, "values": {"magnetic_order": "ferromagnetic", "kind_of_order_is_decided_in_this_method": false, "net_moment_μB_per_formula_unit": 0.25, "magnetisation_T": 0.023, "site_moments_μB": {"Ni1": -0.05, "Ni3": 0.15}, "spin_polarisation_at_fermi_level_percent": 6, "with_spin_orbit": {"sizes_of_spin_moments_μB": {"Ni": {"from": 0.05, "to": 0.17}}, "net_spin_moment_μB_per_formula_unit": 0.59}, "without_it_on_the_same_k_points": {"sizes_of_spin_moments_μB": {"Ni": {"from": 0.05, "to": 0.17}}, "net_spin_moment_μB_per_formula_unit": 0.61}, "list_of_orders": [{"order": "parallel spins", "energy_meV_per_magnetic_atom": 0}, {"order": "spins opposed in all of the Ni3–Ni3 pairs at 9.35 Å", "energy_meV_per_magnetic_atom": 0.0}, {"order": "no moments", "energy_meV_per_magnetic_atom": 2.7}]}, "ground_state": {"method": "r²SCAN", "program": "dft", "energy_above_hull_meV_per_atom": 50}, "notes_on_the_results": {"notes": ["By their coarse meshes of k-points, the list's energies can be several meV off.", "The magnetic order is undecided, since the lowest states are too close to rank with confidence. The values are for one of them. DFT often gives a metal weak moments that the real one lacks, so this one's may not be real.", "This is the lowest state found from nine collinear starts. The list's distances and energies, per magnetic atom, are from rougher runs with fewer k-points, on the structure relaxed from parallel spins. The atoms that count as magnetic here are 1/3 of the Ni.", "Its states at the Fermi level have no value with spin–orbit coupling, since the ground state and the further runs with it and without it don't all have the same net moment, which may or may not be the coupling's doing."]}}